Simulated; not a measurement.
{"formula": "ZnIn2S4", "space_group": "Fd-3m", "property": "relaxed structure and formation energy", "method": {"name": "r²SCAN", "program": "dft", "known_error": "On compounds other than oxides and halides in our tests, it missed measured formation enthalpies by 0.06 eV per atom and volumes by 1.6% on average. Its competing phases and elements may have used any of our builds. Put on one zero, their energies agreed within 0.13 meV per atom in nine of ten, but about one magnetic run in fifty ended in another state."}, "notes": ["A learned potential took the relaxation's first steps, and DFT finished it. No distortion of lower symmetry was looked for, except any that an order of spins or orbitals brings, so the crystal may be unstable against one.", "The hull is built from a list of measured and predicted phases of these elements, in the same method. Most of those were relaxed by a learned potential and then loosely by DFT, which in a few left the potential's cell as it was.", "The formation energy is relative to hcp Zn, tetragonal In and orthorhombic S₈.", "The gap in r²SCAN is typically 20 to 30% too narrow, by our tests."], "structure": {"origin_choice": 2, "cell": {"a": 10.641}, "sites": [["Zn", "8a", 0.125, 0.125, 0.125], ["In", "16d", 0.5, 0.5, 0.5], ["S", "32e", 0.254, 0.254, 0.254]], "relaxed_in": "r²SCAN", "before_relaxation": {"source": "a calculated one from the Materials Project", "space_group": "Fd-3m", "origin_choice": 2, "cell": {"a": 10.752}, "sites": [["Zn", "8a", 0.125, 0.125, 0.125], ["In", "16d", 0.5, 0.5, 0.5], ["S", "32e", 0.2544, 0.2544, 0.2544]]}}, "values": {"formation_energy_eV_per_atom": -0.828, "energy_above_hull_meV_per_atom": 0, "cohesive_energy_eV_per_atom": 3.41, "band_gap_eV": 1.87, "gap_is_direct": false, "least_direct_gap_eV": 1.98, "density_g_per_cm3": 4.67, "volume_Å3_per_atom": 21.52, "magnetic_order": "none", "dimensions_of_bonding": 3, "is_polar": false, "nearest_neighbours_Å": {"Zn–S": 2.38, "In–S": 2.62}, "neighbours": {"Zn": "4 S at 2.38 Å [ZnS₄ tetrahedron]", "In": "6 S at 2.62 Å [InS₆ octahedron]", "S": "1 Zn at 2.38 Å and 3 In at 2.62 Å"}, "shortest_distances_of_other_pairs_Å": {"In–In": 3.76}, "lowest_mixture_of_other_formulas": [{"formula": "In2S3", "space_group": "I4_1/amd", "share_of_atoms": 0.714, "formation_energy_eV_per_atom": -0.767, "structure_is_from": "the Materials Project"}, {"formula": "ZnS", "space_group": "F-43m", "share_of_atoms": 0.286, "formation_energy_eV_per_atom": -0.982, "structure_is_from": "the Materials Project"}], "energy_above_that_mixture_meV_per_atom": 0}, "measured": ["Measured: band gap 2.4 eV (spinel, 80 K, photoluminescence and resonant Raman).", "Measured on ZnIn2S4 (P63mc): band gap 2.46 eV (powder, diffuse reflectance).", "Measured on ZnIn2S4 (hexagonal, P63mc): band gap 2.5 eV (powder, 300 K, UV-Vis diffuse reflectance).", "Measured on ZnIn2S4 (hexagonal, P63mc): band gap 2.4 eV (powder, UV-vis diffuse reflectance).", "Measured: density 4.74 g/cm³ (spinel, prepared at 40 kbar and 670 K, quenched).", "Measured: volume 21.21 Å³/atom (diffraction)."], "notes_on_the_results": {"notes": ["Through its 4 S, Zn shares corners with 12 In. Through its 6 S, In shares edges with 6 In, and corners with 6 Zn.", "Another structure of this formula, one from the Materials Project in space group P2/m, lies 1 meV per atom above the crystal, which counts as a tie, and its volume is about 9% larger.", "The relaxed crystal is itself among the listed phases, one from the Materials Project, and the Materials Project or the COD lists a sample in its space group.", "No moments survive from a start with parallel spins.", "The band gap is indirect, from a point near k = (0.58, 0.58, 0) to Γ. The least direct gap lies at Γ. Here k is in the reciprocal axes of the conventional cell."]}, "run_times": {"relaxation_and_ground_state": ["The learned potential PET-MAD, first guess at the structure, which DFT may not use (14 atoms): 9 s on 4 vCPUs (Intel Xeon).", "r²SCAN single point, 2 runs (14 atoms): 7 s (5×5×5 k-mesh) and 10 s (3×3×3 k-mesh, spin-polarised) on 4 vCPUs (AMD EPYC).", "r²SCAN relaxation (14 atoms, 3×3×3 k-mesh, 4 steps): 7 s on 4 vCPUs (AMD EPYC).", "r²SCAN single point with band energies, 3 runs (14 atoms, 3×3×3 k-mesh): from 7 s (bands at 9 k-points) to 8 s (bands at 21 k-points) on 4 vCPUs (AMD EPYC), summing to 22 s.", "Together these used 3.7 vCPU-minutes."]}}